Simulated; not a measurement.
{"formula": "Mn5W(PO4)6", "space_group": "P1", "property": "Bader charges", "method": {"name": "r²SCAN+U (U = 1.7 eV on Mn and 3 eV on W), with Bader's analysis of the density", "program": "our DFT code", "known_error": "In our tests on over 100 crystals, our DFT code's and VASP's mean charges of an element differed by 0.01 e in the median, and by about 0.3 e at most, in perchlorates, where our DFT code's match a calculation with all the electrons."}, "notes": ["Sites are numbered by element in the order of the structure's list, and are given only where an element's atoms differ by 0.05 e or more.", "A Bader charge is not an oxidation state: in a salt it's usually smaller, and in an alloy it also counts how the atoms share the space.", "Our own script averages the atoms' charges, and gives any maximum of the density on a bond between two like atoms of a non-metal or metalloid to those atoms.", "The values leave out spin–orbit coupling.", "The remaining notes are on the crystal's structure and ground state.", "In our tests on oxides of divalent Mn or Ni, the gap in r²SCAN with a U was mostly too narrow, by up to 1.8 eV.", "r²SCAN+U can choose the wrong magnetic order, or give one to a crystal that really has none.", "With a U, an order of the d orbitals can distort a crystal far more than it really does."], "caution": "The crystal's structure or ground state is in some doubt; see the notes after the results.", "values": {"mean_charges_e": {"Mn": 1.78, "W": 3.3, "P": 3.89, "O": -1.48}, "charges_of_unlike_sites_e": {"Mn1": 1.98, "Mn2": 1.98, "Mn3": 1.63, "Mn4": 1.65, "Mn5": 1.63, "O1": -1.47, "O2": -1.5, "O3": -1.48, "O4": -1.53, "O5": -1.55, "O6": -1.32, "O7": -1.47, "O8": -1.36, "O9": -1.53, "O10": -1.39, "O11": -1.55, "O12": -1.55, "O13": -1.35, "O14": -1.55, "O15": -1.42, "O16": -1.55, "O17": -1.54, "O18": -1.47, "O19": -1.43, "O20": -1.55, "O21": -1.54, "O22": -1.47, "O23": -1.48, "O24": -1.47}, "mean_basin_volumes_Å3": {"Mn": 9.9, "W": 8.5, "P": 2.9, "O": 15.6}}, "structure": {"cell": {"a": 8.543, "b": 8.557, "c": 8.663, "alpha": 91.52, "beta": 118.24, "gamma": 119.57}, "sites": [["Mn", "1a", 0, 0, 0], ["Mn", "1a", 0.005, 0.5147, 0.5007], ["Mn", "1a", 0.4213, 0.7986, 0.2083], ["Mn", "1a", 0.7117, 0.6563, 0.3531], ["Mn", "1a", 0.7505, 0.1722, 0.8887], ["W", "1a", 0.4192, 0.2967, 0.7107], ["P", "1a", 0.205, 0.8932, 0.3985], ["P", "1a", 0.2148, 0.4027, 0.3154], ["P", "1a", 0.497, 0.1967, 0.1037], ["P", "1a", 0.5157, 0.7097, 0.9047], ["P", "1a", 0.9128, 0.1213, 0.605], ["P", "1a", 0.92, 0.6056, 0.808], ["O", "1a", 0.0284, 0.7274, 0.4149], ["O", "1a", 0.0479, 0.2379, 0.1273], ["O", "1a", 0.0916, 0.4622, 0.3503], ["O", "1a", 0.0933, 0.9537, 0.247], ["O", "1a", 0.1051, 0.6119, 0.9647], ["O", "1a", 0.1607, 0.1939, 0.6923], ["O", "1a", 0.2667, 0.1373, 0.0258], ["O", "1a", 0.307, 0.3248, 0.4757], ["O", "1a", 0.3074, 0.6765, 0.7559], ["O", "1a", 0.3489, 0.0596, 0.5947], ["O", "1a", 0.3602, 0.8611, 0.3964], ["O", "1a", 0.4094, 0.5591, 0.322], ["O", "1a", 0.5265, 0.5435, 0.8333], ["O", "1a", 0.5334, 0.0442, 0.1399], ["O", "1a", 0.5379, 0.2405, 0.9391], ["O", "1a", 0.5483, 0.6996, 0.0907], ["O", "1a", 0.6579, 0.388, 0.2594], ["O", "1a", 0.7052, 0.9004, 0.9263], ["O", "1a", 0.7084, 0.4028, 0.7622], ["O", "1a", 0.7781, 0.9305, 0.4569], ["O", "1a", 0.8814, 0.112, 0.7639], ["O", "1a", 0.8929, 0.7614, 0.847], ["O", "1a", 0.8946, 0.2739, 0.5323], ["O", "1a", 0.8975, 0.5929, 0.6201]], "relaxed_in": "r²SCAN+U (U = 1.7 eV on Mn and 3 eV on W)", "starting_structure": "a calculated one from the Materials Project"}, "ground_state": {"method": "r²SCAN+U", "program": "our DFT code", "energy_above_hull_meV_per_atom": 54, "magnetic_order": "ferrimagnetic", "kind_of_order_is_decided_in_this_method": false}, "notes_on_the_results": {"notes": ["The remaining notes are on the crystal's structure and ground state.", "The crystal's relaxation began in space group R3 with 36 atoms in the primitive cell, and didn't keep that symmetry."]}, "run_times": {"this_property": ["Our DFT code, r²SCAN+U single point with Bader charges (72 atoms, 64 k-points, spin-polarised): 29 min on 16 vCPUs (AMD EPYC)."]}}